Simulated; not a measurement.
{"formula": "AcAgHg2F8", "space_group": "I-4m2", "property": "orbital make-up of the electronic states", "method": {"name": "r²SCAN, with Löwdin's projections of the states", "program": "our DFT code", "known_error": "In our tests on 61 crystals, our DFT code and VASP agreed within 0.05 eV on a centre and 1 point on a share nine times in ten, but another choice of orbitals often changes a share by 10 to 60% of itself, and typically moves a centre by 0.1 eV, or by 0.3 for an early metal's d and 0.7 for a metal's p."}, "notes": ["Our DFT code projects the states on free atoms' orbitals, made orthogonal by Löwdin's method, and our own script averages over energy, so counts and shares are approximate.", "A shell's centre is the mean energy of the middle 80% of its filled states, over all its element's atoms, and its marks are the means around their 10% and 90% points. Its count includes its share of the bonds, so a formally empty shell has one too.", "What a shell has below the lowest energy that is counted, as in the 2s bands of N, O and F, is left out, so its count can be short.", "Energies are from the valence-band top, and states are counted down to −12 eV, or −17 for Hg 5d. A shell may have gaps between its marks, so its centre is a mean and needn't be a level. Weight in a distant band can pull a mark far out, and the centre too.", "The shares of the highest filled and the lowest empty state are means over any states that are degenerate with them. Those within 0.3 eV can differ, since a flatter band nearby can outweigh that state.", "The d shell of Ac is wide enough to take in part of the neighbours' states, so its weight in the filled states can be too high.", "The f shell of Ac is empty in the free atom, so its count is mixed in from other states, and its weight in the filled states depends much on the projection.", "These states are calculated without spin–orbit coupling, which would split Hg 5d.", "The remaining notes are on the crystal's structure and ground state.", "r²SCAN puts Cu's and Ag's filled d levels too high, so such a compound's gap is typically 1 to 2 eV too narrow, and can close.", "With spin–orbit coupling a gap in r²SCAN is usually too narrow, so it needn't be nearer the real one than the gap without."], "caution": "Some of these results are doubtful; see the notes after them.", "values": {"filled_shells": {"Ag 4d": {"electrons_per_atom": 10.0, "centre_eV": -0.38, "lower_mark_eV": -2.0, "upper_mark_eV": -0.1}, "Hg 5d": {"electrons_per_atom": 9.9, "centre_eV": -5.04, "lower_mark_eV": -6.1, "upper_mark_eV": -2.5}, "Ac 6d": {"electrons_per_atom": 0.9, "centre_eV": -4.28, "lower_mark_eV": -6.0, "upper_mark_eV": -2.7}, "Ac 5f": {"electrons_per_atom": 0.4, "centre_eV": -3.91, "lower_mark_eV": -5.7, "upper_mark_eV": -2.4}, "F 2p": {"electrons_per_atom": 5.6, "centre_eV": -3.58, "lower_mark_eV": -5.6, "upper_mark_eV": -2.2}}, "shares_within_0.3_eV_of_the_valence_band_top_percent": {"Ag 4d": 85, "F 2p": 14, "the rest": 1}, "shares_within_0.3_eV_of_the_conduction_band_bottom_percent": {"F 2p": 10, "the rest": 89}, "shares_of_the_highest_filled_state_percent": {"Ag 4d": 83, "F 2p": 16}, "shares_of_the_lowest_empty_state_percent": {"F 2p": 8, "the rest": 92}}, "structure": {"cell": {"a": 5.744, "c": 11.277}, "sites": [["Ag", "2a", 0, 0, 0], ["Hg", "2b", 0, 0, 0.5], ["Hg", "2c", 0, 0.5, 0.25], ["Ac", "2d", 0, 0.5, 0.75], ["F", "16j", 0.2352, 0.2463, 0.3733]], "relaxed_in": "r²SCAN", "starting_structure": "a calculated one from the Alexandria database"}, "ground_state": {"method": "r²SCAN", "program": "our DFT code", "energy_above_hull_meV_per_atom": 56, "magnetic_order": "none"}, "notes_on_the_results": {"notes": ["The rest of the states lies in shells that aren't named, such as most elements' outer s, or in no orbital, as between the atoms. At the conduction-band bottom it is so large that the named shells are a poor description. Most metals' empty p shells aren't projected on, so their neighbours' counts and shares take in part of that weight."]}, "run_times": {"this_property": ["Our DFT code, r²SCAN single point with density of states (12 atoms, 5×5×5 k-mesh, 11×11×11 k-mesh for the density of states): 28 s on 16 vCPUs (Intel Xeon)."]}}